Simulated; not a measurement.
{"material": "amorphous Si₈₈Mg₁₂ oxynitride with 59% N", "family": "silicate glasses and oxynitrides", "design": {"base": "Si", "second": "Mg", "second_percent": 12, "third": null, "third_percent": 0, "fourth": null, "fourth_percent": 0, "nitrogen": 59}, "nominal_atomic_percent": {"Mg": 4.89, "N": 34.94, "O": 24.28, "Si": 35.89}, "method": "One cell of this glass, which learned potentials quenched from the melt and DFT then relaxed. One cell's values scatter about the glass's. Springs kept the hot anions from pairing. So fast a quench leaves more disorder than a real glass has, and the composition may really crystallise or unmix. VASP then calculated the cells in r²SCAN+rVV10 at one k-point, without spin. A cell counts as relaxed if no force is over 0.15 eV/Å. A learned potential proposes how the ions follow a strain or a field, and directions in which it slides are pinned. That can leave one cell's modulus a fifth too high. The moduli are Voigt's averages, an upper bound. Neighbours are counted within 1.32 times the cation's usual distance to its three nearest anions, and their means are over the cations. The mean bond length averages each kind of bond's median. The formation energy is from the elements' crystals and molecules, whose runs had their own cutoff and k-meshes, with no correction. The electrons' responses are plain r²SCAN's. The spectrum is of independent electrons on a finer mesh, with the empty bands raised by HSE06's shift. Tauc's line is fitted where α is 30,000 to 200,000 per cm, and no gap is given where it ends well below the cells' lowest transitions. The index is at 633 nm, from ε∞ in a finite field, with that spectrum's dispersion.", "check_against_measurements": {"summary": "Against measurements on dense films and bulk glasses of oxides and oxynitrides, this method's mean error, and its root-mean-square error in a change, were: density 1% low and 5% (45 cases); Young's modulus 18% low and 21% (29 cases); index 1% high and 3% (34 cases); dielectric constant κ 3% low and 37% (76 cases); Tauc gap 13% low and 23% (31 cases, and 1 with no value). Over amorphous materials of all sorts, they were 1% high and 2% for 50 bond lengths, and 1% high and 13% for 53 coordination numbers. No formation energy or thermal conductivity was compared.", "properties": {"density": {"bar": "met", "least_change_taken_as_resolved": "12%"}, "Young's modulus": {"bar": "missed, with an error in a change of 21% (23% among films), against a bar of 11% and 64% for predicting no change", "least_change_taken_as_resolved": "26%"}, "refractive index": {"bar": "missed, with an error in a change of 4.1% among films, against a bar of 3.5% and 19% for predicting no change", "least_change_taken_as_resolved": "7%"}, "dielectric constant κ": {"bar": "missed, with an error in a change of 37% (45% among films), against a bar of 15% and 90% for predicting no change", "least_change_taken_as_resolved": "45%"}, "Tauc gap": {"bar": "missed, with an error in a change of 23%, against a bar of 9% and 39% for predicting no change", "least_change_taken_as_resolved": "26%"}, "mean bond length": {"bar": "missed, with an error in a change of 2.7% among films, against a bar of 2% and 22% for predicting no change", "least_change_taken_as_resolved": "4%"}, "mean coordination number": {"bar": "missed, with an error in a change of 13% (15% among films), against a bar of 10% and 69% for predicting no change", "least_change_taken_as_resolved": "17%"}}}, "atoms_in_the_cell": {"Mg": 5, "N": 36, "O": 25, "Si": 37}, "density_g_per_cm3": 2.839, "youngs_modulus_gpa": 173.426, "mean_coordination": 4.119, "mean_bond_length_angstrom": 1.759, "formation_energy_ev_per_atom": -1.785, "static_dielectric_constant": 7.076, "refractive_index": 1.828, "tauc_gap_ev": 4.957, "bulk_modulus_gpa": 118.215, "shear_modulus_gpa": 69.067, "electronic_dielectric_constant": 3.267, "hse06_gap_between_levels_at_gamma_ev": 4.18, "failures": [], "structure_from_the_learned_potential": {"cubic_cell_side_angstrom": 10.666, "positions_angstrom": {"Mg": [[9.716, 9.87, 2.19], [0.502, 1.476, 9.399], [7.655, 3.98, 4.565], [5.418, 8.708, 5.115], [1.094, 3.833, 2.029]], "N": [[5.294, 4.642, 7.494], [1.635, 0.358, 7.362], [7.436, 8.33, 4.727], [1.376, 2.048, 0.765], [6.106, 4.796, 10.24], [4.435, 1.611, 7.322], [4.018, 8.453, 0.938], [0.633, 5.419, 6.481], [8.147, 0.12, 9.66], [1.6, 7.147, 4.71], [9.067, 8.006, 8.88], [6.802, 2.504, 8.489], [8.612, 2.479, 3.191], [5.893, 1.577, 3.003], [8.963, 6.79, 6.502], [3.307, 0.395, 2.131], [9.017, 3.81, 6.031], [2.963, 8.995, 8.893], [2.368, 3.166, 6.58], [2.016, 7.035, 10.642], [4.318, 9.352, 6.714], [4.43, 6.997, 9.105], [3.014, 6.368, 2.466], [3.821, 5.117, 5.013], [9.64, 9.62, 6.312], [4.121, 2.778, 0.931], [1.703, 8.773, 2.426], [0.127, 3.009, 8.061], [8.516, 0.212, 4.13], [7.922, 2.656, 0.283], [0.222, 10.104, 9.407], [10.589, 1.567, 5.479], [0.749, 8.157, 7.414], [8.236, 6.312, 0.438], [1.742, 4.252, 3.865], [0.296, 0.753, 2.847]], "O": [[10.581, 5.626, 10.151], [9.377, 8.888, 0.695], [0.243, 6.516, 1.914], [6.592, 5.625, 5.15], [5.403, 0.309, 5.182], [5.218, 7.144, 6.469], [10.017, 8.697, 3.811], [2.581, 2.223, 9.16], [4.403, 8.541, 3.302], [2.02, 5.023, 8.585], [7.992, 0.353, 1.669], [6.854, 6.726, 8.582], [8.94, 5.731, 4.353], [5.791, 6.513, 1.848], [1.374, 9.872, 4.958], [9.802, 4.307, 1.574], [8.433, 4.805, 8.987], [3.708, 2.337, 4.412], [5.796, 0.709, 0.499], [6.604, 0.013, 7.442], [2.935, 6.888, 7.005], [2.092, 4.369, 0.316], [7.255, 4.472, 2.147], [8.887, 1.34, 7.362], [6.065, 2.826, 5.597]], "Si": [[3.337, 9.379, 2.223], [1.458, 6.948, 6.453], [9.804, 5.854, 0.895], [7.632, 0.945, 8.238], [5.605, 2.943, 7.309], [2.755, 2.823, 0.049], [2.521, 5.787, 4.017], [9.696, 8.155, 7.287], [9.805, 2.541, 6.773], [3.989, 7.99, 7.633], [9.703, 5.323, 5.888], [7.4, 0.938, 0.259], [5.121, 5.606, 6.021], [1.671, 0.985, 1.979], [7.37, 3.702, 9.607], [1.712, 7.207, 1.634], [1.225, 4.128, 7.459], [8.778, 9.349, 4.852], [1.534, 5.556, 9.995], [5.206, 1.79, 4.576], [1.007, 8.596, 4.032], [5.094, 0.089, 6.84], [9.866, 1.386, 3.964], [5.563, 5.77, 8.88], [2.853, 3.62, 4.996], [2.725, 1.766, 7.537], [7.86, 6.772, 5.163], [0.483, 0.028, 6.081], [4.773, 1.443, 1.577], [4.431, 7.277, 2.132], [6.772, 5.557, 0.986], [7.529, 1.075, 3.065], [8.438, 3.401, 1.747], [8.279, 6.494, 9.288], [9.414, 9.41, 9.871], [3.385, 7.913, 10.085], [1.441, 9.508, 8.391]]}}, "structure_relaxed_by_dft": {"cubic_cell_side_angstrom": 10.65, "positions_angstrom": {"Mg": [[9.658, 9.863, 2.199], [0.508, 1.484, 9.386], [7.646, 3.983, 4.542], [5.42, 8.706, 5.101], [1.07, 3.812, 2.035]], "N": [[5.285, 4.63, 7.475], [1.633, 0.361, 7.357], [7.422, 8.313, 4.706], [1.365, 2.023, 0.755], [6.101, 4.778, 10.226], [4.433, 1.603, 7.313], [4.024, 8.449, 0.941], [0.63, 5.414, 6.469], [8.125, 0.102, 9.651], [1.594, 7.142, 4.697], [9.05, 7.996, 8.871], [6.802, 2.494, 8.47], [8.599, 2.48, 3.187], [5.877, 1.587, 2.99], [8.949, 6.779, 6.489], [3.316, 0.407, 2.132], [8.991, 3.794, 6.02], [2.963, 8.988, 8.88], [2.375, 3.167, 6.577], [2.033, 7.031, 10.627], [4.317, 9.332, 6.704], [4.434, 6.988, 9.09], [3.012, 6.369, 2.462], [3.816, 5.102, 4.993], [9.629, 9.599, 6.298], [4.111, 2.803, 0.928], [1.71, 8.785, 2.421], [0.135, 3.01, 8.048], [8.497, 0.212, 4.128], [7.912, 2.639, 0.285], [0.22, 10.097, 9.399], [10.573, 1.566, 5.478], [0.747, 8.143, 7.411], [8.216, 6.304, 0.442], [1.736, 4.242, 3.859], [0.282, 0.743, 2.846]], "O": [[10.557, 5.664, 10.13], [9.385, 8.855, 0.707], [0.255, 6.505, 1.92], [6.575, 5.613, 5.13], [5.397, 0.301, 5.163], [5.213, 7.134, 6.455], [10.001, 8.693, 3.801], [2.581, 2.228, 9.148], [4.421, 8.533, 3.306], [2.025, 5.024, 8.579], [7.963, 0.34, 1.67], [6.853, 6.699, 8.555], [8.919, 5.711, 4.342], [5.788, 6.501, 1.865], [1.379, 9.862, 4.958], [9.792, 4.305, 1.558], [8.432, 4.792, 8.975], [3.685, 2.311, 4.413], [5.768, 0.709, 0.481], [6.608, 0.011, 7.405], [2.931, 6.877, 6.987], [2.046, 4.358, 0.324], [7.243, 4.461, 2.15], [8.895, 1.324, 7.371], [6.05, 2.82, 5.584]], "Si": [[3.353, 9.379, 2.226], [1.453, 6.94, 6.44], [9.787, 5.866, 0.899], [7.627, 0.933, 8.229], [5.598, 2.933, 7.294], [2.737, 2.819, 0.056], [2.512, 5.777, 4.004], [9.678, 8.145, 7.281], [9.79, 2.538, 6.768], [3.999, 7.964, 7.612], [9.682, 5.305, 5.882], [7.376, 0.929, 0.257], [5.108, 5.593, 6.005], [1.655, 0.963, 1.974], [7.369, 3.688, 9.592], [1.716, 7.213, 1.63], [1.229, 4.132, 7.451], [8.758, 9.332, 4.848], [1.528, 5.559, 9.984], [5.191, 1.784, 4.557], [1.01, 8.594, 4.022], [5.09, 0.083, 6.825], [9.849, 1.388, 3.965], [5.558, 5.75, 8.864], [2.842, 3.607, 4.988], [2.721, 1.763, 7.53], [7.844, 6.759, 5.149], [0.484, 0.031, 6.078], [4.756, 1.456, 1.562], [4.428, 7.268, 2.134], [6.758, 5.545, 0.99], [7.512, 1.075, 3.066], [8.43, 3.394, 1.742], [8.272, 6.484, 9.279], [9.405, 9.391, 9.867], [3.399, 7.913, 10.067], [1.44, 9.496, 8.384]]}}, "run_times": ["melt and quench on the learned potential PET-MAD-S 1.6 (with VASP's single points, to correct its pressure), 6 runs (98 to 103 atoms): 2,980 to 4,328 s each on 4 vCPUs (AMD EPYC, Intel Xeon).", "r²SCAN+rVV10 relaxation in VASP, 6 runs (98 to 103 atoms): 221 to 619 s each on 16 vCPUs (AMD EPYC, Intel Xeon).", "r²SCAN response to a field in VASP, 4 runs (98 to 103 atoms): 415 to 749 s each on 16 vCPUs (Intel Xeon).", "r²SCAN+rVV10 force constants in VASP, 4 runs (98 to 103 atoms): 445 to 876 s each on 16 vCPUs (AMD EPYC, Intel Xeon).", "r²SCAN+rVV10 elastic constants in VASP, 6 runs (98 to 103 atoms): 474 to 815 s each on 16 vCPUs (AMD EPYC, Intel Xeon).", "HSE06 levels in VASP, 4 runs (98 to 103 atoms): 74 to 112 s each on 16 vCPUs (Intel Xeon).", "r²SCAN optical spectrum in VASP, 4 runs (98 to 103 atoms): 313 to 583 s each on 16 vCPUs (AMD EPYC, Intel Xeon)."]}